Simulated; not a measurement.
{"formula": "NH6AsO4", "space_group": "I-42d", "property": "effective masses", "method": {"name": "r²SCAN without spin–orbit coupling or phonons, as the bare bands' conductivity masses, averaged over each edge's carriers at 300 K", "program": "The DFT code and BoltzTraP2 26.3.1", "known_error": "We have no test on bands as narrow as its holes', whose masses depend strongly on the functional, and whose real carriers often hop as small polarons, while in our tests the electrons' masses of 12 semiconductors were 8% off HSE06's."}, "notes": ["A carrier's mass is the harmonic mean over directions.", "The distance to the next band is the least at one k-point, among the states within 0.1 eV of the edge.", "Coordinates of k are in the reciprocal axes of the conventional cell.", "The remaining notes are on the crystal's structure and ground state.", "The gap in r²SCAN is typically 20 to 30% too narrow, by our tests."], "caution": "The crystal's structure or ground state is in some doubt; see the notes after the results.", "values": {"electron_mass_mₑ": 0.54, "electron_masses_by_direction_mₑ": {"in the ab plane": 0.51, "along c": 0.61}, "electron_density_of_states_mass_mₑ": 0.53, "effective_density_of_conduction_states_at_300_K_per_cm3": 9.7e+18, "conduction_bottom_at": "Γ", "distance_to_the_next_conduction_band_eV": 2.32, "hole_mass_mₑ": 12, "hole_masses_by_direction_mₑ": {"in the ab plane": 9.0, "along c": 29}, "hole_density_of_states_mass_mₑ": 19, "effective_density_of_valence_states_at_300_K_per_cm3": 2e+21, "valence_top_at": "near k = (0.37, 0.38, 0.01)", "distance_to_the_next_valence_band_eV": 0.0}, "structure": {"cell": {"a": 7.583, "c": 7.798}, "sites": [["N", "4a", 0, 0, 0], ["H", "8d", 0.3451, 0.25, 0.125], ["H", "16e", 0.0194, 0.6104, 0.3245], ["As", "4b", 0, 0, 0.5], ["O", "16e", 0.0916, 0.6604, 0.8718]], "relaxed_in": "r²SCAN", "starting_structure": "a calculated one from the Materials Project"}, "ground_state": {"method": "r²SCAN", "program": "dft", "energy_above_hull_meV_per_atom": 34, "magnetic_order": "none"}, "notes_on_the_results": {"notes": ["The remaining notes are on the crystal's structure and ground state.", "Learned potentials relaxed some other structures of this formula and put them higher, and DFT didn't calculate them, so one may still be lower."]}, "run_times": {"this_property": ["r²SCAN single point with band energies, 2 runs (24 atoms, 45 k-points): 10 s (bands at 1 k-point) and 19 s (bands at 36 k-points) on 4 vCPUs (AMD EPYC).", "r²SCAN single point with band energies, 4 runs (24 atoms, 45 k-points): from 10 s (bands at 70 k-points) to 28 s (bands at 320 k-points) on 16 vCPUs (AMD EPYC), summing to 71 s.", "BoltzTraP2, band interpolation and Boltzmann transport (24 atoms, 9 bands, 250 irreducible k-points): 7 s on 4 vCPUs (AMD EPYC).", "Together these used 21 vCPU-minutes."]}}